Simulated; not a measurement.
{"formula": "AlSiO3", "space_group": "P-31m", "property": "electric field gradients and quadrupole couplings", "method": {"name": "r²SCAN", "program": "dft", "known_error": "In our tests on 74 crystals, 83 quadrupole couplings of various elements lay typically 10% from the measured ones, and within 25% four times in five, though small ones can be far off."}, "notes": ["The gradients are for atoms at rest. Vzz is the tensor's principal value of largest size. A coupling is the size of eQVzz/h, for the isotope's tabulated quadrupole moment Q (Stone, IAEA, INDC(NDS)-0833, 2021).", "The remaining notes are on the crystal's structure and ground state.", "The gap in r²SCAN is typically 20 to 30% too narrow, by our tests."], "values": {"sites": {"Al": {"Vzz_1e21_V_per_m2": 0.21, "asymmetry": 0.0, "Vzz_axis": "along c", "isotope": "27Al", "quadrupole_coupling_size_MHz": 0.754, "highest_NQR_line_MHz": 0.226}, "Si": {"Vzz_1e21_V_per_m2": -4.04, "asymmetry": 0.0}, "O": {"Vzz_1e21_V_per_m2": 7.33, "asymmetry": 0.72, "isotope": "17O", "quadrupole_coupling_size_MHz": 4.54, "highest_NQR_line_MHz": 1.26}}}, "structure": {"cell": {"a": 4.712, "c": 5.587}, "sites": [["Al", "2c", "1/3", "2/3", 0], ["Si", "2e", 0, 0, 0.292], ["O", "6k", 0.33, 0, 0.1871]], "relaxed_in": "r²SCAN", "starting_structure": "a calculated one from the Alexandria database"}, "ground_state": {"method": "r²SCAN", "program": "dft", "energy_above_hull_meV_per_atom": 82, "magnetic_order": "none"}, "notes_on_the_results": {"notes": ["By Löwdin's projections, Al's p orbital along the axis of Vzz holds 0.41 electrons, and the two across it 0.42 each on average. These counts move charge from anions to cations, so they compare only between sites with like neighbours, and to about 0.03 electron. In our tests an imbalance of under 0.2 electron followed the gradient poorly."]}, "run_times": {"this_property": ["r²SCAN single point with electric field gradients (10 atoms, 448 k-points): 4 s on 4 vCPUs (AMD EPYC).", "r²SCAN single point (10 atoms, 448 k-points): 7 s on 4 vCPUs (AMD EPYC).", "Together these used 44 vCPU-seconds."]}}